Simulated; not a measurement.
{"material": "amorphous Mg₀.₈Ga₀.₂O₁.₁ on monolayer WSe₂", "family": "amorphous insulators on monolayer channels", "design": {"channel": "WSe2", "host": "Mg", "guest": "Ga", "share": 0.2, "nitrogen": 0}, "what": "one periodic stack of amorphous Mg₀.₈Ga₀.₂O₁.₁ and monolayer WSe₂, with two interfaces", "formula": "Ga14Mg56W12H8O81Se24", "method": "A stack is periodic, with one perfect trigonal prismatic sheet of 12 formula units between the two faces of a film of the insulator. The film was melted and quenched alone by the learned potential PET-MAD, with every mass set to 25 u, and four hydrogens on each face, which extra anions balance (two H₂O in an oxide). Restraints kept it within 21 Å, the anions apart, and each hydrogen on an anion near its face. That potential, with D3's dispersion, laid the sheet on the film and set the stack's height. Then r²SCAN+rVV10 relaxed its atoms for up to about eight steps at Γ, and r²SCAN at one other k-point lined up the sheet and the film's middle by the potentials at their atoms. The insulator's edges are medians over 6 cells of the glass alone, which PET-MAD quenched and r²SCAN relaxed. They are from PBE0 with 1/ε∞ of exact exchange, in one snapshot of PET-MAD's zero-point and 300 K vibrations. The sheet is cut from the 2H crystal, as r²SCAN+rVV10 relaxes that. Its edges are the free sheet's in HSE06, each moved as spin–orbit coupling moves r²SCAN's. The code is our DFT code, but for the crystal, the spin–orbit shifts and the glass's ε∞, which are VASP's.", "check_against_measurements": {"summary": "This method failed its check, against 20 barriers for holes by photoemission on MoS₂ and WS₂ of one or more layers. A change of insulator was 1.31 eV off (root mean square), where 0.5 was allowed and predicting no change gives 1.28. The values were 1.0 eV off, and the worst, one each of TiO₂ and ZnO, 2.5 eV. Three changes of channel on silica were 0.95 eV off, against 0.57. Six conduction edges by internal photoemission were from 0.4 eV too low to 1.4 eV too high. These figures are from before hydrogen was tethered to the anions in the melt. The channel's gap, which the barrier for electrons subtracts, is unchecked, as are the density, the permittivity and the bonds.", "properties": {}}, "caveats": ["The barriers rest on the dipoles of the film's faces, which the potential and the assumed amount of hydrogen set, and the standard errors leave that out. The potential feels no long-range field, and nothing keeps a film unpolarised. So a stack's barriers are for the film's middle, between faces whose own can differ by 2 eV. An insulator that is grown on a sheet may meet it quite differently, and its screening of the sheet's gap isn't included.", "A stack has a gap if r²SCAN gives it over 0.3 eV at its one k-point. The others are averaged in, and the mean is unsound if they are the majority.", "By our own rule, a cell is partly crystallised if its cations' strongest Bragg peak is over half a perfect crystal's. Glassy ones have 0.15 to 0.4 of it, and some lie between.", "The hybrid's gaps of these glasses can miss those of real films by about 2 eV either way. Silica's is 9.9 eV against a measured 8.9 (Afanas'ev and Stesmans, 2000).", "The quick quench leaves defects in some films, such as molecules of water, or silicon with under four anions."], "this_stack": {"electron_barrier_ev": 1.766, "hole_barrier_ev": 1.809, "r2scan_gap_at_one_k_point_ev": 2.015}, "mean_of_all_stacks": {"electron_barrier_ev": 1.534, "hole_barrier_ev": 2.04, "percent_with_a_gap": 100.0}, "partly_crystallised": false, "strongest_bragg_peak_of_the_cations": 0.308, "closest_pair_across_without_hydrogen": {"atoms": "Se–O", "angstrom": 3.08}, "hydrogens_on_no_anion": 0, "oxygens_with_two_or_more_hydrogens": 0, "quench_ps": 15.0, "structure_from_learned_potential": {"lattice_angstrom": [[11.424, 0.0, 0.0], [-5.712, 9.894, 0.0], [0.0, 0.0, 25.776]], "sites_fractional": [["W", 0.1788, 0.6755, 0.058], ["Se", 0.8456, 0.3421, 0.9933], ["Se", 0.8464, 0.3427, 0.1227], ["W", 0.3477, 0.0086, 0.0591], ["Se", 0.0121, 0.6752, 0.9938], ["Se", 0.0122, 0.6743, 0.1229], ["W", 0.178, 0.176, 0.0586], ["Se", 0.8443, 0.8412, 0.9947], ["Se", 0.8441, 0.8413, 0.1227], ["W", 0.3446, 0.5081, 0.0576], ["Se", 0.012, 0.174, 0.9934], ["Se", 0.0116, 0.1755, 0.1231], ["W", 0.5112, 0.842, 0.058], ["Se", 0.1786, 0.5088, 0.9933], ["Se", 0.1781, 0.5081, 0.1222], ["W", 0.5119, 0.3413, 0.0583], ["Se", 0.1815, 0.0096, 0.9964], ["Se", 0.179, 0.0086, 0.1229], ["W", 0.6776, 0.6742, 0.0583], ["Se", 0.3452, 0.3412, 0.9936], ["Se", 0.3445, 0.3418, 0.1222], ["W", 0.8458, 0.0092, 0.0583], ["Se", 0.512, 0.6754, 0.9934], ["Se", 0.5107, 0.6746, 0.1219], ["W", 0.6797, 0.1766, 0.0582], ["Se", 0.3453, 0.8423, 0.9934], ["Se", 0.3451, 0.8408, 0.123], ["W", 0.8461, 0.5084, 0.0581], ["Se", 0.5129, 0.175, 0.9942], ["Se", 0.5135, 0.1762, 0.1234], ["W", 0.0116, 0.8407, 0.0588], ["Se", 0.6786, 0.5083, 0.9936], ["Se", 0.6792, 0.5079, 0.1224], ["W", 0.0116, 0.3413, 0.0577], ["Se", 0.6786, 0.0087, 0.9939], ["Se", 0.6793, 0.0097, 0.122], ["O", 0.9387, 0.8016, 0.5702], ["Mg", 0.8116, 0.1298, 0.6231], ["Mg", 0.3404, 0.9991, 0.8258], ["O", 0.2872, 0.68, 0.3842], ["O", 0.2169, 0.6617, 0.7506], ["Mg", 0.6798, 0.5266, 0.2463], ["O", 0.2516, 0.5162, 0.6602], ["O", 0.7376, 0.2481, 0.5975], ["Mg", 0.3788, 0.2579, 0.5473], ["Ga", 0.1903, 0.6161, 0.4444], ["O", 0.2686, 0.3499, 0.5632], ["Ga", 0.2257, 0.5038, 0.7357], ["O", 0.7687, 0.5265, 0.6156], ["O", 0.837, 0.2685, 0.7961], ["O", 0.0566, 0.2011, 0.3177], ["O", 0.1731, 0.9947, 0.7962], ["O", 0.7077, 0.7116, 0.2733], ["Mg", 0.632, 0.1354, 0.541], ["Mg", 0.902, 0.3533, 0.4537], ["O", 0.9876, 0.4541, 0.3127], ["O", 0.6641, 0.5343, 0.7368], ["O", 0.1902, 0.7607, 0.2813], ["O", 0.0155, 0.8764, 0.8958], ["Mg", 0.6215, 0.3961, 0.4832], ["Mg", 0.7984, 0.5187, 0.6909], ["Mg", 0.608, 0.2207, 0.6551], ["Mg", 0.7682, 0.8965, 0.5648], ["O", 0.506, 0.5021, 0.2268], ["Mg", 0.4434, 0.629, 0.3627], ["Mg", 0.3926, 0.9231, 0.6266], ["O", 0.7303, 0.118, 0.6944], ["Mg", 0.8375, 0.4338, 0.5674], ["O", 0.2421, 0.0781, 0.5818], ["O", 0.8258, 0.0056, 0.4329], ["O", 0.4469, 0.2108, 0.4833], ["O", 0.2581, 0.1404, 0.3012], ["O", 0.0492, 0.1367, 0.8287], ["Mg", 0.7991, 0.7647, 0.3448], ["Mg", 0.6515, 0.1261, 0.7716], ["Ga", 0.4277, 0.5157, 0.8111], ["Mg", 0.0665, 0.8077, 0.8353], ["Mg", 0.0724, 0.2514, 0.5648], ["Mg", 0.8517, 0.1015, 0.496], ["O", 0.0385, 0.5425, 0.5791], ["O", 0.0272, 0.4589, 0.8622], ["Mg", 0.2668, 0.9417, 0.5344], ["Mg", 0.4203, 0.6693, 0.6314], ["O", 0.9625, 0.4957, 0.6909], ["O", 0.1855, 0.2159, 0.4185], ["Mg", 0.4859, 0.8748, 0.5083], ["Ga", 0.3236, 0.1447, 0.6463], ["O", 0.6935, 0.3238, 0.7164], ["Mg", 0.5179, 0.6723, 0.2497], ["Mg", 0.5799, 0.3452, 0.7669], ["O", 0.8741, 0.8463, 0.8099], ["O", 0.744, 0.1387, 0.3429], ["O", 0.5292, 0.8421, 0.2279], ["O", 0.697, 0.7455, 0.5169], ["O", 0.0102, 0.5444, 0.4377], ["Mg", 0.9846, 0.1036, 0.388], ["O", 0.8806, 0.7543, 0.4465], ["O", 0.6358, 0.7711, 0.3807], ["Ga", 0.0164, 0.9931, 0.7772], ["O", 0.3719, 0.6494, 0.2948], ["Ga", 0.1302, 0.3285, 0.4495], ["O", 0.9879, 0.8924, 0.246], ["Mg", 0.8682, 0.3122, 0.7215], ["O", 0.2473, 0.9615, 0.3924], ["O", 0.6742, 0.461, 0.4129], ["O", 0.4197, 0.0702, 0.6706], ["Mg", 0.3237, 0.3968, 0.6366], ["Mg", 0.6091, 0.1754, 0.3204], ["Ga", 0.5806, 0.6173, 0.7101], ["Mg", 0.3608, 0.8745, 0.3885], ["O", 0.8047, 0.5261, 0.5089], ["O", 0.7157, 0.2535, 0.4795], ["O", 0.2069, 0.8039, 0.5989], ["Ga", 0.5563, 0.3893, 0.3607], ["O", 0.0026, 0.2633, 0.6318], ["O", 0.6891, 0.4332, 0.8358], ["Ga", 0.8296, 0.6959, 0.5169], ["O", 0.5953, 0.6484, 0.8265], ["Mg", 0.5517, 0.1493, 0.4381], ["O", 0.4492, 0.991, 0.5545], ["O", 0.2555, 0.2384, 0.6786], ["Mg", 0.8697, 0.8535, 0.6789], ["Mg", 0.0189, 0.7452, 0.2704], ["O", 0.9486, 0.0606, 0.5498], ["Mg", 0.02, 0.296, 0.8139], ["Mg", 0.0461, 0.664, 0.7322], ["O", 0.6822, 0.9947, 0.5342], ["O", 0.2544, 0.4908, 0.8162], ["Mg", 0.241, 0.1822, 0.8272], ["O", 0.5191, 0.5647, 0.6402], ["O", 0.8969, 0.6535, 0.3441], ["O", 0.991, 0.2889, 0.4042], ["O", 0.2582, 0.76, 0.4923], ["Mg", 0.0621, 0.9853, 0.547], ["O", 0.4131, 0.346, 0.8104], ["Mg", 0.3841, 0.5184, 0.5237], ["O", 0.6999, 0.7958, 0.7218], ["O", 0.8677, 0.5788, 0.241], ["Ga", 0.5986, 0.4831, 0.5979], ["O", 0.5193, 0.961, 0.4331], ["Mg", 0.9359, 0.2723, 0.3318], ["Mg", 0.5202, 0.285, 0.8596], ["O", 0.5847, 0.9233, 0.7674], ["O", 0.0031, 0.295, 0.503], ["Mg", 0.6844, 0.8385, 0.8039], ["Mg", 0.6739, 0.9765, 0.3882], ["Mg", 0.2828, 0.1219, 0.4419], ["Ga", 0.3319, 0.0566, 0.333], ["Mg", 0.7416, 0.8121, 0.4459], ["Mg", 0.859, 0.4378, 0.827], ["O", 0.4232, 0.5942, 0.7409], ["O", 0.4751, 0.8344, 0.6685], ["Mg", 0.2484, 0.2846, 0.3413], ["Mg", 0.3804, 0.8263, 0.27], ["O", 0.7482, 0.9539, 0.868], ["O", 0.0711, 0.3369, 0.7388], ["O", 0.3773, 0.6742, 0.5589], ["O", 0.3397, 0.1383, 0.8822], ["Mg", 0.8674, 0.5864, 0.4204], ["Mg", 0.1802, 0.6046, 0.3162], ["Mg", 0.9217, 0.9694, 0.8732], ["Ga", 0.6595, 0.9304, 0.6953], ["Mg", 0.0626, 0.4546, 0.6412], ["Mg", 0.0022, 0.7066, 0.6159], ["O", 0.5114, 0.156, 0.8046], ["O", 0.9493, 0.7316, 0.6862], ["O", 0.4876, 0.3005, 0.6163], ["Mg", 0.0603, 0.0418, 0.2949], ["O", 0.9511, 0.6308, 0.8], ["O", 0.4429, 0.9869, 0.3162], ["Mg", 0.0728, 0.2042, 0.69], ["O", 0.7666, 0.9343, 0.6371], ["Mg", 0.19, 0.6275, 0.8295], ["Ga", 0.2096, 0.6723, 0.5572], ["Mg", 0.0553, 0.8859, 0.4173], ["O", 0.1505, 0.974, 0.4848], ["O", 0.4855, 0.2004, 0.3723], ["Mg", 0.4119, 0.7812, 0.7414], ["Ga", 0.8593, 0.5001, 0.3044], ["O", 0.5261, 0.4613, 0.532], ["Mg", 0.758, 0.6245, 0.8075], ["O", 0.6635, 0.3809, 0.3026], ["O", 0.4309, 0.4432, 0.353], ["O", 0.9725, 0.9361, 0.3583], ["O", 0.9823, 0.0228, 0.7132], ["O", 0.2406, 0.8112, 0.8447], ["O", 0.2645, 0.5034, 0.4631], ["H", 0.5902, 0.9112, 0.2047], ["H", 0.4263, 0.4208, 0.2169], ["H", 0.9986, 0.9071, 0.2092], ["H", 0.7852, 0.7779, 0.2534], ["H", 0.0588, 0.8794, 0.9278], ["H", 0.0384, 0.4527, 0.8989], ["H", 0.2967, 0.0991, 0.9147], ["H", 0.696, 0.9774, 0.8899]]}, "structure_after_r2scan": {"lattice_angstrom": [[11.424, 0.0, 0.0], [-5.712, 9.894, 0.0], [0.0, 0.0, 25.776]], "sites_fractional": [["W", 0.1834, 0.7023, 0.0615], ["Se", 0.8498, 0.3683, 0.9962], ["Se", 0.8507, 0.3689, 0.1266], ["W", 0.3518, 0.0344, 0.062], ["Se", 0.0167, 0.7006, 0.9966], ["Se", 0.0165, 0.7007, 0.1268], ["W", 0.1825, 0.2026, 0.0612], ["Se", 0.8491, 0.8679, 0.9968], ["Se", 0.8475, 0.8672, 0.1258], ["W", 0.3498, 0.534, 0.0605], ["Se", 0.0158, 0.2012, 0.9959], ["Se", 0.016, 0.2015, 0.1262], ["W", 0.5157, 0.8674, 0.0611], ["Se", 0.1827, 0.5354, 0.9964], ["Se", 0.1834, 0.5345, 0.1259], ["W", 0.5157, 0.3677, 0.0612], ["Se", 0.1843, 0.0348, 0.9988], ["Se", 0.1833, 0.0352, 0.126], ["W", 0.6818, 0.7007, 0.0607], ["Se", 0.3496, 0.3676, 0.9957], ["Se", 0.3485, 0.3675, 0.1256], ["W", 0.8497, 0.0351, 0.0611], ["Se", 0.5161, 0.7015, 0.9955], ["Se", 0.5152, 0.6998, 0.1251], ["W", 0.6843, 0.2027, 0.0614], ["Se", 0.3497, 0.8682, 0.9963], ["Se", 0.3505, 0.8674, 0.1268], ["W", 0.8511, 0.5348, 0.0614], ["Se", 0.5175, 0.2015, 0.9968], ["Se", 0.5176, 0.2025, 0.1266], ["W", 0.015, 0.8659, 0.0617], ["Se", 0.6834, 0.5343, 0.9962], ["Se", 0.6839, 0.5346, 0.1253], ["W", 0.0157, 0.3676, 0.0612], ["Se", 0.6827, 0.0351, 0.9965], ["Se", 0.6831, 0.035, 0.1256], ["O", 0.9368, 0.7921, 0.569], ["Mg", 0.8112, 0.1222, 0.6226], ["Mg", 0.3359, 0.9889, 0.8258], ["O", 0.2848, 0.6729, 0.382], ["O", 0.2152, 0.6552, 0.7515], ["Mg", 0.6807, 0.5261, 0.2464], ["O", 0.2503, 0.5104, 0.6604], ["O", 0.7366, 0.2404, 0.5965], ["Mg", 0.3774, 0.2514, 0.5469], ["Ga", 0.1883, 0.6084, 0.4426], ["O", 0.2671, 0.3443, 0.5628], ["Ga", 0.2242, 0.4975, 0.7357], ["O", 0.7666, 0.5177, 0.6154], ["O", 0.8337, 0.2586, 0.7962], ["O", 0.0561, 0.1949, 0.3154], ["O", 0.1691, 0.9846, 0.796], ["O", 0.7164, 0.7145, 0.2715], ["Mg", 0.6309, 0.1277, 0.5399], ["Mg", 0.9003, 0.3453, 0.4522], ["O", 0.9881, 0.4478, 0.3087], ["O", 0.6604, 0.5262, 0.7368], ["O", 0.1908, 0.7541, 0.2775], ["O", 0.0137, 0.873, 0.8979], ["Mg", 0.6198, 0.3897, 0.482], ["Mg", 0.7954, 0.5101, 0.6908], ["Mg", 0.6075, 0.2135, 0.6543], ["Mg", 0.7637, 0.888, 0.5641], ["O", 0.5082, 0.5048, 0.2251], ["Mg", 0.4404, 0.6227, 0.3612], ["Mg", 0.3903, 0.9158, 0.6256], ["O", 0.7282, 0.1103, 0.6934], ["Mg", 0.8358, 0.4269, 0.5664], ["O", 0.2409, 0.0716, 0.5814], ["O", 0.8244, 0.9996, 0.431], ["O", 0.444, 0.2041, 0.4821], ["O", 0.2605, 0.137, 0.2997], ["O", 0.046, 0.1281, 0.8284], ["Mg", 0.8006, 0.7595, 0.3447], ["Mg", 0.6463, 0.1198, 0.7693], ["Ga", 0.4251, 0.5085, 0.8109], ["Mg", 0.0605, 0.7988, 0.8367], ["Mg", 0.0706, 0.2445, 0.5641], ["Mg", 0.8503, 0.0923, 0.495], ["O", 0.037, 0.5338, 0.5782], ["O", 0.0234, 0.4511, 0.8618], ["Mg", 0.2649, 0.9349, 0.5337], ["Mg", 0.4182, 0.6622, 0.6302], ["O", 0.9611, 0.4883, 0.6911], ["O", 0.1841, 0.2093, 0.4167], ["Mg", 0.4834, 0.8665, 0.5074], ["Ga", 0.3239, 0.139, 0.6457], ["O", 0.6907, 0.3146, 0.7167], ["Mg", 0.5281, 0.6785, 0.2506], ["Mg", 0.5748, 0.337, 0.766], ["O", 0.8713, 0.8365, 0.8109], ["O", 0.7441, 0.1325, 0.3405], ["O", 0.5403, 0.8499, 0.2284], ["O", 0.6943, 0.738, 0.5156], ["O", 0.0079, 0.5366, 0.4356], ["Mg", 0.9828, 0.0975, 0.3862], ["O", 0.8773, 0.7472, 0.4443], ["O", 0.634, 0.7646, 0.3784], ["Ga", 0.0122, 0.9827, 0.7767], ["O", 0.3734, 0.6462, 0.2922], ["Ga", 0.1292, 0.3222, 0.4481], ["O", 0.9921, 0.8884, 0.2441], ["Mg", 0.8672, 0.3039, 0.7214], ["O", 0.2471, 0.9569, 0.3917], ["O", 0.6712, 0.4567, 0.4117], ["O", 0.4188, 0.0627, 0.6701], ["Mg", 0.3209, 0.3899, 0.6363], ["Mg", 0.6094, 0.1711, 0.319], ["Ga", 0.5778, 0.6098, 0.7096], ["Mg", 0.3582, 0.8674, 0.3877], ["O", 0.8029, 0.519, 0.5076], ["O", 0.713, 0.2474, 0.478], ["O", 0.205, 0.796, 0.5977], ["Ga", 0.555, 0.3839, 0.3592], ["O", 0.0022, 0.2563, 0.6318], ["O", 0.6853, 0.4244, 0.8362], ["Ga", 0.8273, 0.6886, 0.5154], ["O", 0.5923, 0.6408, 0.8277], ["Mg", 0.5486, 0.1422, 0.4373], ["O", 0.4474, 0.9834, 0.5535], ["O", 0.2549, 0.2319, 0.6788], ["Mg", 0.8667, 0.8457, 0.6782], ["Mg", 0.0191, 0.7392, 0.2691], ["O", 0.9457, 0.0526, 0.5497], ["Mg", 0.0186, 0.2888, 0.8136], ["Mg", 0.0433, 0.6567, 0.7325], ["O", 0.6794, 0.986, 0.5321], ["O", 0.2521, 0.4832, 0.8173], ["Mg", 0.2383, 0.1744, 0.8254], ["O", 0.5174, 0.5579, 0.6397], ["O", 0.896, 0.6463, 0.3419], ["O", 0.9922, 0.2848, 0.4018], ["O", 0.2554, 0.7517, 0.4906], ["Mg", 0.0598, 0.9773, 0.5475], ["O", 0.4105, 0.3386, 0.8094], ["Mg", 0.3833, 0.5119, 0.5225], ["O", 0.6973, 0.788, 0.722], ["O", 0.867, 0.5733, 0.2384], ["Ga", 0.5971, 0.4761, 0.5975], ["O", 0.5174, 0.9544, 0.4316], ["Mg", 0.9361, 0.2669, 0.3295], ["Mg", 0.516, 0.2763, 0.8585], ["O", 0.5826, 0.9164, 0.7674], ["O", 0.0018, 0.2864, 0.5014], ["Mg", 0.6809, 0.8305, 0.8043], ["Mg", 0.6724, 0.971, 0.3864], ["Mg", 0.2788, 0.115, 0.442], ["Ga", 0.333, 0.0534, 0.3328], ["Mg", 0.7381, 0.8056, 0.4447], ["Mg", 0.8547, 0.4287, 0.8266], ["O", 0.4215, 0.5867, 0.7415], ["O", 0.4732, 0.8264, 0.668], ["Mg", 0.2468, 0.2786, 0.3403], ["Mg", 0.3823, 0.8235, 0.2688], ["O", 0.7436, 0.9451, 0.8699], ["O", 0.0701, 0.33, 0.7389], ["O", 0.3747, 0.6664, 0.5579], ["O", 0.3363, 0.1317, 0.882], ["Mg", 0.8651, 0.579, 0.4191], ["Mg", 0.18, 0.5988, 0.3133], ["Mg", 0.9187, 0.9624, 0.8723], ["Ga", 0.6579, 0.9228, 0.6949], ["Mg", 0.0616, 0.4482, 0.6407], ["Mg", 0.0001, 0.6988, 0.6154], ["O", 0.5065, 0.1468, 0.8042], ["O", 0.9468, 0.7243, 0.686], ["O", 0.4866, 0.2932, 0.6158], ["Mg", 0.0626, 0.0363, 0.2937], ["O", 0.9473, 0.6227, 0.8003], ["O", 0.4425, 0.9826, 0.3148], ["Mg", 0.0719, 0.1972, 0.6903], ["O", 0.7635, 0.9255, 0.6364], ["Mg", 0.1875, 0.6201, 0.8303], ["Ga", 0.207, 0.6646, 0.5558], ["Mg", 0.0542, 0.8798, 0.4168], ["O", 0.1472, 0.9665, 0.4843], ["O", 0.487, 0.1962, 0.3709], ["Mg", 0.4105, 0.7734, 0.7409], ["Ga", 0.8591, 0.4937, 0.302], ["O", 0.5252, 0.454, 0.5315], ["Mg", 0.7536, 0.6154, 0.8076], ["O", 0.6631, 0.377, 0.3008], ["O", 0.4298, 0.4378, 0.3496], ["O", 0.9743, 0.9307, 0.3568], ["O", 0.9768, 0.0151, 0.7134], ["O", 0.2344, 0.8023, 0.8476], ["O", 0.2644, 0.4972, 0.4612], ["H", 0.6214, 0.9344, 0.2228], ["H", 0.4231, 0.424, 0.2307], ["H", 0.0123, 0.9075, 0.2078], ["H", 0.7972, 0.7792, 0.2525], ["H", 0.077, 0.8963, 0.9258], ["H", 0.0344, 0.4445, 0.8984], ["H", 0.2922, 0.096, 0.9147], ["H", 0.7176, 0.0116, 0.8762]]}, "definitions": "The barrier for holes is the channel's valence edge less the insulator's, and that for electrons is the insulator's conduction edge less the channel's. By our own rule, the glass's valence edge passes over one filled level for every 20 anions, which in oxides usually puts it 0.2 to 0.7 eV under the highest, and with nitrogen can put it further. Its conduction edge passes over up to as many empty levels that are spread over fewer than ten atoms.", "run_times": ["r²SCAN and HSE06 on the channel in our DFT code, 2 runs (3 to 12 atoms): 24 to 45 s each on 16 vCPUs (AMD EPYC, Intel Xeon).", "melt, quench and vibrations of the glass with PET-MAD, 6 runs (126 atoms): 2,726 to 3,379 s each on 4 vCPUs (AMD EPYC).", "r²SCAN relaxation of the glass in our DFT code, 6 runs (126 atoms): 96 to 227 s each on 16 vCPUs (AMD EPYC).", "levels of the glass in our DFT code, once with HSE06 and twice with dielectric-dependent PBE0, 6 runs (126 atoms): 321 to 551 s each on 16 vCPUs (AMD EPYC).", "melt and quench of the film with PET-MAD, 16 runs (159 atoms): 1,903 to 3,832 s each on 4 vCPUs (AMD EPYC).", "relaxation of the sheet on the film with PET-MAD and D3, 16 runs (195 atoms): 452 to 760 s each on 4 vCPUs (AMD EPYC).", "r²SCAN+rVV10 relaxation of the stack in our DFT code, 16 runs (195 atoms): 82 to 324 s each on 16 vCPUs (AMD EPYC, Intel Xeon)."]}